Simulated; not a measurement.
{"formula": "Sr2Pd4InGa3", "space_group": "P-4m2", "property": "optical response and colour of a metal", "method": {"name": "r²SCAN", "program": "dft", "known_error": "In our tests on 21 metals, its reflectance near 633 nm missed the measured one by 4 percentage points in the median, but by 19 to 28 in copper, TiN and AuAl₂, and in an earlier test by 38 in VN."}, "notes": ["The spectrum is that of independent particles, without local fields or spin–orbit coupling. The free electrons' damping isn't calculated, but taken as 0.1 eV. The transitions between bands are smeared by 0.1 eV, and their lifetimes, which would smooth peaks and dips, are left out.", "A reflectance is a flat surface's at normal incidence, and the colour is that of its mirror reflection in daylight. They and ε are means over polarisations. The film is free-standing and has that mean ε, and the sunlight is AM1.5G. The sphere is far smaller than the wavelength, and a value for a range is a mean over photon energy.", "The lowest plasmon is taken as the first energy at which ε₁ rises through zero with an ε₂ under 2, or under 5 if that zero is sharp. The strongest peak of energy loss can lie far higher. Over 8 eV ε₁ often grazes zero, so the plasmon can be many eV wide, and another zero could have counted. Its energy hasn't been tested against measurement."], "values": {"unscreened_plasma_energy_of_free_electrons_eV": 5.04, "least_unscreened_plasma_energy_over_polarisations_eV": 3.97, "polarisation_of_plasmon_and_onset": "across c", "lowest_plasmon_eV": 11.45, "interband_onset_eV": null, "reflectance_percent": {"450 nm": 56, "550 nm": 71, "633 nm": 74, "650 nm": 75}, "permittivity_at_633_nm": {"ε1": -13, "ε2": 9.5}, "interband_ε2": {"0.5 eV": 92, "0.75 eV": 56, "1 eV": 34, "1.25 eV": 24, "1.5 eV": 20, "2 eV": 8.8, "3 eV": 5.4, "5 eV": 4.7}, "plasmonic_quality_−ε1/ε2_at_633_nm": 1.4, "colour_CIELAB": {"L*": 87, "a*": -3, "b*": 13, "C*": 13}, "sunlight_absorbed_by_an_opaque_piece_percent": 27, "daylight_through_a_10_nm_film_percent": 42, "width_of_hyperbolic_range_eV": 0.0, "absorption_of_a_small_sphere_in_water_um2_per_um3": {"400 to 700 nm": 35, "700 to 1350 nm": 3.6}, "mean_interband_ε2_from_800_to_2500_nm": 41}, "structure": {"cell": {"a": 4.486, "c": 10.309}, "sites": [["Sr", "2g", 0, 0.5, 0.2385], ["Pd", "1a", 0, 0, 0], ["Pd", "1b", 0.5, 0.5, 0], ["Pd", "2g", 0, 0.5, 0.6415], ["In", "1c", 0.5, 0.5, 0.5], ["Ga", "1d", 0, 0, 0.5], ["Ga", "2g", 0, 0.5, 0.8857]], "relaxed_in": "r²SCAN", "starting_structure": "a calculated one from the Alexandria database"}, "ground_state": {"method": "r²SCAN", "program": "dft", "energy_above_hull_meV_per_atom": 38, "magnetic_order": "none"}, "notes_on_the_results": {"notes": ["The free electrons' plasma energy is 5.04 eV (5.5 across c and 4.0 along c). The plasmon is given for light polarised across c, where the crystal conducts best. That polarisation's ε₁ first rises through zero at 4.44 eV, but with an ε₂ of 4.0 that is too damped to count as a plasmon. With such a loss a zero counts only if its width is under a fifth of its energy, and this one's width is more than that energy. The lowest zero that is sharp, or has little loss, is the plasmon at 11.45 eV.", "Up to 8 eV, the mean ε₂ of the transitions between bands has local peaks of 5.7 at 3.2 eV and 5.3 at 5.3 eV. For light polarised across c, the ε₂ of the transitions between bands is already over 1 at 0.3 eV, the lowest energy that is looked at, so no onset is given. A clear window, in which it stays under 1 just above the plasmon, is looked for only where the plasmon lies under 5 eV.", "Between 0.5 and 5 eV, a small sphere of it in water absorbs with its most prominent peak at 2.80 eV, where its cross-section for each volume is 70 μm² per μm³ and ε is −3.4 + 3.4i for the polarisation that absorbs most. The sphere's plasmon needs ε₁ near −3.5 and a small ε₂.", "From 5.73 eV to 6.77 eV, ε₁ is negative for one polarisation and positive for another, and that is the widest of several such stretches. But to count as hyperbolic it has to be larger in size than ε₂ in both, and no such range is 0.05 eV wide. Within that stretch it comes nearest at 6.48 eV, where ε is 0.26 + 3.7i across c and −0.82 + 2.9i along c."]}, "run_times": {"this_property": ["r²SCAN single point with independent-particle optics (10 atoms, 294 k-points, 147-point k-mesh for the optics, 166 bands, k·p interpolation between the k-points): 96 s on 4 vCPUs (AMD EPYC)."]}}